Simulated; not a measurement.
{"formula": "Cs2ReI4Cl2", "space_group": "C2/m", "property": "relaxed structure and formation energy", "method": {"name": "r²SCAN+rVV10", "program": "our DFT code"}, "notes": ["The values with spin–orbit coupling rest on a further run, with no atom moved and the spins started along c. All the others leave it out. In our tests on six compounds, our DFT code and VASP differed by 0.01 eV per atom on average in the coupling's effect on the formation energy.", "The hull is built from a list of measured and predicted phases of these elements, in the same method. Most of those were relaxed by a learned potential and then loosely by DFT, which in a few left the potential's cell as it was.", "In our tests the cohesive energies of 22 transition metals missed by 0.4 eV per atom on average, and a compound carries its elements' errors in proportion.", "A label such as I1 counts that element's sites, in the structure's order.", "The formation energy is relative to bcc Cs, hcp Re, solid I₂ and Cl₂ molecules.", "Our list of phases has no other structure of this formula, so none was compared.", "Its gap is called direct or indirect in the zone of the magnetic cell, which is twice as large as the crystal's primitive cell and folds its bands.", "Without a U, the gap in r²SCAN+rVV10 of a compound with moments on an open d shell can be several times too narrow.", "With spin–orbit coupling a gap in r²SCAN+rVV10 is usually too narrow, so it needn't be nearer the real one than the gap without.", "The magnetic orders were compared without spin–orbit coupling, which is strong on Re, and can change which is lowest.", "r²SCAN+rVV10 can choose the wrong magnetic order, or give one to a crystal that really has none."], "values": {"formation_energy_eV_per_atom": -1.149, "energy_above_hull_meV_per_atom": 22, "cohesive_energy_eV_per_atom": 3.15, "band_gap_eV": 1.58, "gap_is_direct": false, "least_direct_gap_eV": 1.68, "density_g_per_cm3": 5.01, "volume_Å3_per_atom": 37.95, "magnetic_order": "antiferromagnetic", "kind_of_order_is_decided_in_this_method": true, "net_moment_μB_per_formula_unit": 0.0, "formation_energy_with_spin_orbit_eV_per_atom": -1.133, "band_gap_with_spin_orbit_eV": 1.43, "dimensions_of_bonding": 3, "is_polar": false, "nearest_neighbours_Å": {"Re–Cl": 2.37, "Re–I": 2.74, "Cs–Cl": 3.67}, "neighbours": {"Cs": "4 Cl (2 at 3.67 and 2 at 4.32 Å) and 8 I (6 at 3.90 and 2 at 3.94 Å) [CsCl₄I₈ cuboctahedron]", "Re": "2 Cl at 2.37 Å (180° apart) and 4 I at 2.74 Å [ReCl₂I₄ octahedron]", "I1": "1 Re at 2.74 Å and 4 Cs at 3.90 Å", "I2": "1 Re at 2.74 Å and 4 Cs (2 at 3.90 and 2 at 3.94 Å)", "Cl": "1 Re at 2.37 Å and 4 Cs (2 at 3.67 and 2 at 4.32 Å)"}, "lowest_mixture_of_other_formulas": [{"formula": "Cs2ReI6", "space_group": "Fm-3m", "share_of_atoms": 0.667, "formation_energy_eV_per_atom": -0.898, "structure_is_by_analogy": true}, {"formula": "Cs2ReCl6", "space_group": "Fm-3m", "share_of_atoms": 0.333, "formation_energy_eV_per_atom": -1.718, "structure_is_from": "the Materials Project"}], "energy_above_that_mixture_meV_per_atom": 22}, "structure": {"cell": {"a": 10.78, "b": 11.277, "c": 7.792, "beta": 133.85}, "sites": [["Cs", "4h", 0, 0.2287, 0.5], ["Re", "2a", 0, 0, 0], ["I", "4g", 0, 0.2432, 0], ["I", "4i", 0.2686, 0, 0.4857], ["Cl", "4i", 0.1983, 0, 0.9596]], "relaxed_in": "r²SCAN+rVV10", "before_relaxation": {"source": "a calculated one from the Alexandria database", "space_group": "C2/m", "cell": {"a": 13.813, "b": 8.193, "c": 8.005, "beta": 123.48}, "sites": [["Cs", "4i", 0.2516, 0, 0.7661], ["Re", "2a", 0, 0, 0], ["I", "8j", 0.0091, 0.2383, 0.251], ["Cl", "4i", 0.2061, 0, 0.1812]]}}, "notes_on_the_results": {"notes": ["DFT reaches this structure both by itself and after a learned potential has taken the relaxation's first steps. No distortion of lower symmetry was looked for, except any that an order of spins or orbitals brings, so the crystal may be unstable against one."], "on_the_method": {"known_error": "On compounds with a large volume per atom in our tests, it missed measured formation enthalpies by 0.06 eV per atom and volumes by 1.7% on average. Its competing phases and elements may have used any of our builds. Put on one zero, their energies agreed within 0.13 meV per atom in nine of ten, but about one magnetic run in fifty ended in another state."}}, "run_times": {"relaxation_and_ground_state": ["The learned potential PET-MAD, first guess at the structure, which DFT may not use (9 atoms): 10 s on 4 vCPUs (AMD EPYC).", "Our DFT code, r²SCAN+rVV10 single point, 8 runs: from 9 s (9 atoms, 16 k-points, spin-polarised, light settings) to 28 s (9 atoms, 48 k-points, spin-polarised, light settings) on 4 vCPUs, summing to 2.4 min.", "Our DFT code, r²SCAN+rVV10 single point, 8 runs (spin-polarised, light settings): from 8 s (9 atoms, 60 k-points) to 16 s (18 atoms, 30 k-points) on 16 vCPUs (Intel Xeon), summing to 91 s.", "Our DFT code, r²SCAN+rVV10 relaxation, 6 runs (spin-polarised): from 6 s (9 atoms, 16 k-points, 2 steps) to 80 s (18 atoms, 64 k-points, 7 steps) on 16 vCPUs (Intel Xeon), summing to 3.0 min.", "Our DFT code, r²SCAN+rVV10 single point with band energies, 4 runs (18 atoms, spin-polarised): from 14 s (8 k-points, bands at 11 k-points) to 2.0 min (64 k-points, bands at 94 k-points) on 16 vCPUs (Intel Xeon), summing to 4.9 min.", "Our DFT code, r²SCAN+rVV10+SOC single point with band energies, 2 runs (18 atoms, 8 k-points): 73 s (bands at 11 k-points) and 84 s (with a search for the band edges over many further k-points) on 16 vCPUs (Intel Xeon).", "Together these used 3.4 vCPU-hours."]}}